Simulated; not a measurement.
{"series": "Knocking atoms off bare Mo(110), then modified (added F: 6 in the cell, or 7.2 per nm²), along the normal", "what_changes": "the kicked atoms", "about": "These values are gathered from the members' own records, and the series may have further members that aren't given here. A pair of members is compared in the methods that have both. The methods disagree on it if two put it in opposite orders, each by more than any stated margin, and it's otherwise too close to tell if one is within that margin. Signs are counted likewise. A percentage is null where the mean size is within the margin. Agreement between methods doesn't show that they're right.", "quantities": [{"quantity": "the least kick that takes it off, in eV", "methods_and_checks": ["Molecular dynamics in r²SCAN in VASP, on few k-points, with each threshold found to within 3%. Where surfaces are compared, each has one site, chosen for its few bonds to the host, and beside a foreign atom if any is. It needn't be the easiest site. A group's atoms all get the same velocity, and the threshold for a recoil of just one of them could be quite different. A sample was searched again in other functionals. Three thresholds in r²SCAN were checked against electron-beam damage. A threshold's largest part is the energy to free an atom, which was checked by 24 elements' cohesive energies, without zero-point or spin–orbit terms. In r²SCAN those are a mean of 0.36 eV (6%) off, and the differences between elements 0.51 eV (25%), of which 94% have the right sign. The three thresholds meet the marks that were set beforehand, but those differences miss theirs, of 20%, so a comparison between elemental solids is rough."], "members": [{"member": "F from atom 60, with 3 bonds to Mo", "note": "Its own record lists doubts.", "r²SCAN": 5.57}, {"member": "MoF from atom 49, with 13 bonds to F and Mo", "note": "It probably has to squeeze past another atom.", "r²SCAN": 8.97}, {"member": "MoF₂ from atom 49, with 14 bonds to Mo", "note": "Its own record lists doubts.", "r²SCAN": 10.1}]}, {"quantity": "the frozen removal energy, in eV", "methods_and_checks": ["In VASP, on few k-points. The energy to take the kicked atoms far away with every atom frozen, theirs and the slab's, as single points on the r²SCAN structure. The slab and the free atoms are each neutral, and each the lowest that a few starting spins led to. The other methods start from r²SCAN's electronic states, and only rVV10 has long-range dispersion. Nothing relaxes, so it's more than a desorption energy. It can't be measured."], "members": [{"member": "F from atom 60, with 3 bonds to Mo", "note": "Its own record lists doubts.", "r²SCAN": 5.39, "r²SCAN+rVV10": 5.48, "PBEsol": 5.67, "RPBE": 4.92}, {"member": "MoF from atom 49, with 13 bonds to F and Mo", "r²SCAN": 8.63, "r²SCAN+rVV10": 9.1, "PBEsol": 10.03, "RPBE": 7.61}, {"member": "MoF₂ from atom 49, with 14 bonds to Mo", "note": "Its own record lists doubts.", "r²SCAN": 11.04, "r²SCAN+rVV10": 11.57, "PBEsol": 12.16, "RPBE": 9.44}], "agreement": {"margin": 0.1, "all methods": {"on_each_member's_sign": {"agree": 3, "disagree": 0}, "on_each_pair's_order": {"agree": 3, "disagree": 0}}, "r²SCAN+rVV10 against r²SCAN": {"on_each_member's_sign": {"agree": 3, "disagree": 0}, "on_each_pair's_order": {"agree": 3, "disagree": 0}, "mean_difference": 0.363, "mean_absolute_difference_as_percent_of_the_mean_size": 4.3, "mean_absolute_difference_in_changes_between_members_as_percent_of_their_mean_size": 7.8}, "PBEsol against r²SCAN": {"on_each_member's_sign": {"agree": 3, "disagree": 0}, "on_each_pair's_order": {"agree": 3, "disagree": 0}, "mean_difference": 0.933, "mean_absolute_difference_as_percent_of_the_mean_size": 11.2, "mean_absolute_difference_in_changes_between_members_as_percent_of_their_mean_size": 19.8}, "RPBE against r²SCAN": {"on_each_member's_sign": {"agree": 3, "disagree": 0}, "on_each_pair's_order": {"agree": 3, "disagree": 0}, "mean_difference": -1.03, "mean_absolute_difference_as_percent_of_the_mean_size": 12.3, "mean_absolute_difference_in_changes_between_members_as_percent_of_their_mean_size": 20.0}}}]}